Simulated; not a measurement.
{"property": "formation energy and charge levels of a defect in a 2D semiconductor or insulator", "host": "monolayer GaSe (GaSe type)", "formula": "GaSe", "defect": "C on a site of Ga", "symbol": "C_Ga", "series": ["Atoms on a site of Ga, in monolayer GaSe, with what is put in changing", "Monolayers with C on the site of a cation, with the host changing"], "method": "Plane-wave PAW DFT in our DFT code, on a free-standing monolayer that repeats only in its plane, with no symmetry and no vibrations. r²SCAN+rVV10 made 81 rough relaxations in a cell of 48 sites at one k-point, from different sites, remade bonds, random moves and net spins, and from the lowest neutral shapes among 120 relaxations in a learned potential. The search had no starts from the learned potential PET-MAD. In 3,051 other cases its starts gave a neutral form over 0.1 eV (4% of a typical gap) below the other first starts' in 1.0%, and such a form of another defect in 2.4%. That test covered only neutral states. r²SCAN+rVV10 relaxed the lowest few at each charge in the main cell of 144 sites at Γ, and HSE06, which has no dispersion here, relaxed the lowest few of those, and each charge's shape at the next. r²SCAN+rVV10 also tried HSE06's lowest. rev-vdW-DF2 relaxed only r²SCAN+rVV10's lowest, or failing that HSE06's. Each of these three functionals has its own lattice, which is held. Forces were brought under 0.025 eV/Å. The charges from −2 to +2 were tried. The screened hybrid is a single point on HSE06's structure. It is r²SCAN with a share of exact exchange that follows the sheet's calculated screening, from 13% at short range to 100% at long range. Spin–orbit coupling is only in the values that name it, which are single points with any moment along the normal. Each listed charge's lowest state in the main cell was tested by our DFT code's search for lower electronic states. A charged cell is corrected to a lone defect by our own form of the dielectric-slab correction (after Komsa and others, Phys. Rev. X 4, 031044), with r²SCAN+rVV10's static polarisabilities and the far atoms' potentials.", "lab_check_and_known_error": "This kind missed its lab check for levels, sites and ionisation energies, and passed it for the type of doping. The levels were measured by tunnelling in Mo and W dichalcogenides on substrates, while these sheets are free, and are themselves uncertain by 0.1 to 0.35 eV. With spin–orbit shifts added, HSE06's one-electron levels missed 21 measured depths by 0.30 eV on average (14% of the gap, against a mark of 10%), mostly by being shallower, and ordered 87% of clearly different pairs rightly. Its charge transition levels missed 12 by 0.29 eV (15%), the screened hybrid's by 0.27 (14%), and both ordered only 55% rightly. HSE06 had the measured type of doping in 24 of 26 cases, and the site, shape or spin in 10 of 14, some of them measured on thicker crystals, and two hosts' ionisation energies missed by 3% on average. Before doubtful measurements were set aside those were 25 of 29, 10 of 15 and, for three hosts, 6%. No formation energy was checked against a measurement. In r²SCAN+rVV10, and mostly in Mo and W dichalcogenides, a cell about twice as large moved formation energies and levels by 0.02 eV on average (under 1% of the mean energy or gap), though a shallow carrier's can move by 0.2. In that functional VASP repeated 49 formation energies to 0.02 eV on average (0.7% of their mean size), and 99 levels to under 0.01 eV (0.3% of the gap). In 59 cases from across this kind, a search with three times the starts found an HSE06 state that was over 0.1 eV lower (4% of a typical gap) at 10 of 195 charges, by up to 0.85 eV, though at none in a Mo or W dichalcogenide.", "definitions": "A defect counts as named while its guests stay near their sites and no other atom leaves its own by most of a bond. Other defects of the same atoms, such as swaps, weren't searched in full. Charge transition levels are thermodynamic, between the lowest shapes and spins found at each charge, and include the weakly screened energy of charging a sheet in vacuum. Of the band gaps, only the screened hybrid's and G₀W₀'s have that energy too, so a level just beyond another method's edge (a negative depth) can be inside a free sheet's gap. The screened hybrid's depths can be a few tenths of an eV too large, as its gap is mostly wider than G₀W₀'s and lacks spin–orbit coupling. A substrate or a dielectric would narrow the gap, and make donors and acceptors shallower. A carrier spreads over the cell if its mean weight on the outer half of the atoms is over 60% of that on all. A charge that is only such a carrier isn't counted, and a method that doesn't hold a charge has no value for its levels. A defect that is positive at mid-gap acts as a donor, and one that is negative as an acceptor, while a neutral one may still be a deep trap. There two charges are given where a level lies within 0.1 eV, and a neutral defect's spread carrier counts as given up. The screening length is 2π times the in-plane polarisability. One-electron levels are Kohn–Sham eigenvalues above that method's valence band, aligned by the far atoms with no charge correction. They're among the ten bands on either side of the last filled one, less those that spread over the cell. Without spin or spin–orbit coupling each holds two electrons. HSE06's solid reservoirs have r²SCAN+rVV10's cells, which are scaled to its own minimum unless they hold layers, chains or molecules. In a limit that is rich in one of the host's elements, the monolayer sets the other's, and no further compound is considered. A method in which the monolayer is unstable against its elements has no such limits. Heights count from the bent sheet, and nearest atoms are in Å from the defect's middle, with z along the normal. Moments are Hirshfeld's. A small v is a vacancy.", "notes": ["C_Ga(-1) is counted, in r²SCAN+rVV10 and the runs that start from it, with another shape. There: One C lies 0.45 Å inwards and 1.13 Å sideways from a site of Ga, with 1 Ga at 1.94 Å and 2 Se at 2.00 Å. From it, that site's other neighbours are 1 Se at 3.73 Å. Around a taken site of Ga, Se–Se has closed from 3.75 to 3.12 Å and Ga–Se has closed from 4.19 to 3.44 Å (×2).", "At the charge +2, r²SCAN+rVV10 didn't hold a further hole at the defect."], "host_values": {"lattice_constants_Å": {"HSE06": [3.776], "r²SCAN+rVV10": [3.751], "rev-vdW-DF2": [3.793]}, "bonds_in_HSE06_Å": {"Ga–Ga": [2.46], "Ga–Se": [2.47]}, "band_gap_eV": {"HSE06": 2.85, "screened hybrid": 3.74, "r²SCAN+rVV10": 2.59, "rev-vdW-DF2": 1.86, "r²SCAN+rVV10 with spin–orbit coupling": 2.57, "G₀W₀ from r²SCAN, on HSE06's structure": 3.68}, "valence_band_from_the_vacuum_eV": {"HSE06": -6.31, "screened hybrid": -6.79, "r²SCAN+rVV10": -6.08, "rev-vdW-DF2": -6.02, "r²SCAN+rVV10 with spin–orbit coupling": -6.06}, "static_screening_length_in_r²SCAN+rVV10_Å": 37.5, "carriers_trapped_by_the_perfect_sheet": {"about": "In the same cells and methods, the sheet with no defect was searched for a pair of holes or of electrons that traps itself, from joined atoms and broken bonds, and in HSE06 for a single carrier, from a few distortions. A positive depth means that they are lower trapped than in the band, and a negative one that the state is metastable. No barrier to trapping was calculated, and none of this was checked against a measurement.", "states": [{"carriers": "two electrons", "structure_in_HSE06": "One Ga lies 0.44 Å inwards and 0.91 Å sideways from a site of Ga, with 2 Ga at 2.42 and 2.65 Å and 2 Se at 2.49 Å. From it, that site's other neighbours are 1 Se at 3.48 Å. One Ga lies 0.45 Å inwards and 0.92 Å sideways from a site of Ga, with 2 Ga at 2.42 and 2.65 Å and 2 Se at 2.48 and 2.50 Å. From it, that site's other neighbours are 1 Se at 3.50 Å. Those two sites are 4.51 Å apart.", "transition": "(0/-2)", "below_the_conduction_band_eV": {"HSE06": -0.55, "screened hybrid": -0.11, "r²SCAN+rVV10": -0.57}}, {"carriers": "a hole", "structure_in_HSE06": "No bond is made or broken. The largest moment is 0.08 μB, on Se.", "transition": "(+1/0)", "above_the_valence_band_eV": {"HSE06": -0.27, "screened hybrid": 0.17}}, {"carriers": "two holes", "structure_in_HSE06": "Of the host's atoms, these have drawn apart: Ga–Ga from 2.46 to 4.26 Å.", "transition": "(+2/0)", "above_the_valence_band_eV": {"HSE06": -0.57, "screened hybrid": -0.21, "r²SCAN+rVV10": -0.91}}]}, "formation_energy_eV_per_formula_unit": {"HSE06": -1.42, "r²SCAN+rVV10": -1.26, "rev-vdW-DF2": -1.06}}, "formation_energy_when_neutral_eV": {"from graphite and solid Ga (Cmce)": {"HSE06": 4.95, "r²SCAN+rVV10": 4.78, "rev-vdW-DF2": 4.62}, "on the two limits": "They are lower bounds, since a guest's own compounds with the host's elements may form first, which can raise them by several eV.", "Ga-rich, with C from graphite": {"HSE06": 4.95, "r²SCAN+rVV10": 4.78, "rev-vdW-DF2": 4.62}, "Se-rich, with C from graphite": {"HSE06": 3.54, "r²SCAN+rVV10": 3.52, "rev-vdW-DF2": 3.56}}, "charge_with_the_Fermi_level_at_mid_gap": {"HSE06": "0", "screened hybrid": "0", "r²SCAN+rVV10": "0", "rev-vdW-DF2": "+1 or 0"}, "charges_stable_within_the_gap": {"HSE06": [1, 0, -1], "screened hybrid": [1, 0, -1, -2]}, "charge_transition_levels": [{"transition": "(+1/0)", "from_the_vacuum_eV": {"HSE06": -5.09, "screened hybrid": -5.32, "r²SCAN+rVV10": -5.17, "rev-vdW-DF2": -5.07, "r²SCAN+rVV10 with spin–orbit coupling": -5.17}, "above_the_valence_band_eV": {"HSE06": 1.22, "screened hybrid": 1.47, "r²SCAN+rVV10": 0.91, "rev-vdW-DF2": 0.95, "r²SCAN+rVV10 with spin–orbit coupling": 0.89}, "below_the_conduction_band_eV": {"HSE06": 1.63, "screened hybrid": 2.27, "r²SCAN+rVV10": 1.68, "rev-vdW-DF2": 0.92, "r²SCAN+rVV10 with spin–orbit coupling": 1.68}}, {"transition": "(0/-1)", "caution": "Some of these results are doubtful; see the notes after them.", "from_the_vacuum_eV": {"HSE06": -4.45, "screened hybrid": -4.45, "r²SCAN+rVV10": -4.44, "rev-vdW-DF2": -4.63, "r²SCAN+rVV10 with spin–orbit coupling": -4.44}, "above_the_valence_band_eV": {"HSE06": 1.86, "screened hybrid": 2.34, "r²SCAN+rVV10": 1.64, "rev-vdW-DF2": 1.39, "r²SCAN+rVV10 with spin–orbit coupling": 1.62}, "below_the_conduction_band_eV": {"HSE06": 0.99, "screened hybrid": 1.4, "r²SCAN+rVV10": 0.95, "rev-vdW-DF2": 0.48, "r²SCAN+rVV10 with spin–orbit coupling": 0.95}, "notes_on_the_results": {"caution": ["At the charge -1, r²SCAN+rVV10 has another shape or spin than HSE06, and rev-vdW-DF2 starts from that."]}}, {"transition": "(-1/-2)", "caution": "Some of these results are doubtful; see the notes after them.", "from_the_vacuum_eV": {"HSE06": -3.15, "screened hybrid": -3.33, "r²SCAN+rVV10": -3.2, "rev-vdW-DF2": -3.18, "r²SCAN+rVV10 with spin–orbit coupling": -3.2}, "above_the_valence_band_eV": {"HSE06": 3.16, "screened hybrid": 3.47, "r²SCAN+rVV10": 2.88, "rev-vdW-DF2": 2.83, "r²SCAN+rVV10 with spin–orbit coupling": 2.85}, "below_the_conduction_band_eV": {"HSE06": -0.32, "screened hybrid": 0.27, "r²SCAN+rVV10": -0.29, "rev-vdW-DF2": -0.97, "r²SCAN+rVV10 with spin–orbit coupling": -0.29}, "notes_on_the_results": {"caution": ["At the charge -1, r²SCAN+rVV10 has another shape or spin than HSE06, and rev-vdW-DF2 starts from that."]}}], "agreement_of_the_methods": "HSE06, r²SCAN+rVV10 and rev-vdW-DF2 agree on the sign of the formation energy from the elements, and span 0.33 eV, or 7% of the largest. HSE06, screened hybrid, r²SCAN+rVV10 and rev-vdW-DF2 agree on its charge at mid-gap, though a level lies close to there. From the vacuum, the 4 functionals' (+1/0) levels span 0.25 eV, or 9% of HSE06's gap. From the vacuum, the 4 functionals' (0/-1) levels span 0.19 eV, or 7% of HSE06's gap. From the vacuum, the 4 functionals' (-1/-2) levels span 0.18 eV, or 6% of HSE06's gap.", "states": [{"charge": 1, "method": "HSE06", "net_spin_μB": 0, "structure": "One C lies 0.07 Å inwards from a site of Ga, with 3 Se at 2.03 Å and 1 Ga at 2.06 Å. Around a taken site of Ga, Se–Se has closed from 3.78 to 3.14 Å (×3) and Ga–Se has closed from 4.22 to 3.49 Å (×3).", "Bader_charges_e": ["C -0.72"], "one_electron_levels_in_the_gap_eV": {"HSE06": ["2.34: empty, 54% on Se, 34% on Ga, 12% on C", "2.83 (×2): empty, 55% on Ga, 41% on Se"], "r²SCAN+rVV10 with spin–orbit coupling": ["1.79 (×2): empty", "2.42 (×4): empty"]}, "charge_correction_eV": 0.72, "nearest_atoms": ["C 0.00 0.00 1.10", "Se 0.00 1.81 2.01", "Se -1.57 -0.91 2.01", "Se 1.57 -0.91 2.01", "Ga 0.00 0.00 -0.96", "Ga -1.81 -3.32 1.13", "Ga -1.97 3.23 1.13", "Ga 1.81 -3.32 1.13", "Ga 3.78 0.09 1.13", "Ga 1.97 3.23 1.13", "Ga -3.78 0.09 1.13"]}, {"charge": 0, "method": "HSE06", "net_spin_μB": 1, "structure": "One C lies 0.31 Å inwards and 0.65 Å sideways from a site of Ga, with 2 Se at 1.93 Å and 1 Ga at 1.99 Å. From it, that site's other neighbours are 1 Se at 3.27 Å. Around a taken site of Ga, Se–Se has closed from 3.78 to 3.10 Å and Ga–Se has closed from 4.22 to 3.50 Å (×2).", "largest_moments_μB": ["C 0.58", "Se 0.08", "Se 0.06", "Se 0.06"], "Bader_charges_e": ["C -0.77"], "one_electron_levels_in_the_gap_eV": {"HSE06": ["0.26: up, filled, 65% on Se, 22% on Ga, 14% on C", "0.17: down, filled, 71% on Se, 27% on Ga", "2.13: down, empty, 43% on C, 32% on Se, 25% on Ga"], "r²SCAN+rVV10 with spin–orbit coupling": ["0.17: filled", "0.35: filled", "1.75: empty", "2.36: empty"]}, "nearest_atoms": ["C 0.00 0.00 0.89", "Se 1.55 -0.38 1.98", "Se -1.55 -0.38 1.98", "Ga 0.00 0.50 -1.03", "Se 0.00 2.87 2.46", "Ga -1.85 -2.72 1.11", "Ga 1.86 -2.72 1.11", "Ga 3.71 0.75 1.13", "Ga -3.71 0.75 1.13", "Se 1.85 -0.45 -2.33", "Se -1.85 -0.45 -2.33", "Ga -1.81 3.95 1.37", "Ga 1.81 3.95 1.37"], "next_states_found": [{"higher_by_eV": {"HSE06": 0.54}, "net_spin_μB": 1, "structure": "One C lies 0.05 Å inwards from a site of Ga, with 1 Ga at 2.07 Å and 3 Se at 2.09 and 2.12 (×2) Å. Around a taken site of Ga, Se–Se has closed from 3.78 to 3.29 Å (×2), Se–Se has closed from 3.78 to 3.31 Å, Ga–Se has closed from 4.22 to 3.53 Å, Ga–Se has closed from 4.22 to 3.54 Å and Ga–Se has closed from 4.22 to 3.55 Å."}]}, {"charge": -1, "method": "HSE06", "net_spin_μB": 0, "structure": "One C lies 0.39 Å inwards and 1.13 Å sideways from a site of Ga, with 2 Se at 1.98 and 2.03 Å and 2 Ga at 1.98 and 2.16 Å. From it, that site's other neighbours are 1 Se at 3.74 Å. Around a taken site of Ga, Se–Se has closed from 3.78 to 3.16 Å, Ga–Se has closed from 4.22 to 3.43 Å and Ga–Se has closed from 4.22 to 3.52 Å. Of the host's atoms, these have drawn apart: Ga–Se from 2.47 to 3.11 Å.", "Bader_charges_e": ["C -0.96"], "one_electron_levels_in_the_gap_eV": {"HSE06": ["0.03: filled, 65% on Se, 35% on Ga", "0.11: filled, 67% on Se, 32% on Ga", "0.21: filled, 73% on Se, 27% on Ga", "0.41: filled, 60% on Se, 24% on Ga, 16% on C"], "r²SCAN+rVV10 with spin–orbit coupling": ["0.08 (×4): filled", "0.29 (×2): filled", "0.81 (×2): filled"]}, "charge_correction_eV": 0.72, "nearest_atoms": ["C -0.05 -0.56 0.82", "Ga 0.00 0.32 -0.95", "Se 1.58 -0.55 1.96", "Se -1.57 -0.29 2.14", "Ga -1.22 -2.37 0.91", "Se 0.05 2.78 2.50", "Ga 2.01 -2.84 1.16", "Ga -1.85 -2.74 -1.39", "Se 0.10 -3.82 2.35", "Ga 3.70 0.63 1.14", "Ga 1.95 -2.81 -1.29", "Se 1.88 -0.57 -2.31", "Se -1.82 -0.50 -2.42", "Ga -3.65 0.65 1.15", "Ga 1.84 3.85 1.40", "Ga -1.77 3.84 1.40", "Se 0.04 2.57 -2.02"], "next_states_found": [{"higher_by_eV": {"HSE06": 0.0}, "net_spin_μB": 0, "structure": "One C lies 0.45 Å inwards and 1.10 Å sideways from a site of Ga, with 1 Ga at 1.94 Å and 2 Se at 1.98 Å. From it, that site's other neighbours are 1 Se at 3.78 Å. Around a taken site of Ga, Se–Se has closed from 3.78 to 3.09 Å and Ga–Se has closed from 4.22 to 3.43 Å (×2)."}]}, {"charge": -2, "method": "HSE06", "net_spin_μB": 1, "structure": "One Ga lies 0.17 Å inwards and 1.11 Å sideways from a site of Ga, with 1 C at 2.04 Å, 2 Se at 2.37 and 2.53 Å and 1 Ga at 2.45 Å. From it, that site's other neighbours are 1 Se at 3.55 Å. One C lies 0.68 Å inwards and 1.16 Å sideways from a site of Ga, with 1 Se at 1.90 Å and 2 Ga at 1.95 and 2.04 Å. From it, that site's other neighbours are 2 Se at 3.37 and 3.77 Å. Around a taken site of Ga, Ga–Se has closed from 4.22 to 3.51 Å. Those two sites are 3.78 Å apart, in one plane of atoms. The sheet bends by 0.2 Å across the cell.", "largest_moments_μB": ["C 0.60", "Se 0.08", "Se 0.07"], "Bader_charges_e": ["Ga +0.94", "C -0.99"], "one_electron_levels_in_the_gap_eV": {"HSE06": ["0.06: up, filled, 62% on Se, 37% on Ga", "0.17: up, filled, 62% on Se, 37% on Ga", "0.27: up, filled, 67% on Se, 29% on Ga", "0.43: up, filled, 64% on Se, 18% on C, 18% on Ga", "0.48: up, filled, 58% on Se, 30% on Ga, 12% on C", "0.73: up, filled, 76% on Se, 13% on C, 11% on Ga", "0.00: down, filled, 67% on Se, 30% on Ga", "0.07: down, filled, 63% on Se, 37% on Ga", "0.18: down, filled, 62% on Se, 37% on Ga", "0.30: down, filled, 70% on Se, 29% on Ga", "0.50: down, filled, 66% on Se, 29% on Ga, 5% on C", "0.70: down, filled, 83% on Se, 13% on Ga", "2.71: down, empty, 38% on C, 33% on Se, 29% on Ga"], "r²SCAN+rVV10 with spin–orbit coupling": ["0.05 (×2): filled", "0.07: filled", "0.16 (×2): filled", "0.31: filled", "0.34: filled", "0.52 (×2): filled", "0.56: filled", "0.79: filled", "0.85: filled", "2.31: empty"]}, "charge_correction_eV": 2.94, "nearest_atoms": ["Ga -0.47 -0.73 1.11", "C 0.99 0.58 0.54", "Se 2.36 0.68 1.86", "Ga 0.80 1.49 -1.17", "Ga -1.20 -1.50 -1.10", "Se -1.46 0.52 2.86", "Se 0.72 3.83 2.45", "Se 0.79 -2.55 2.33", "Se -3.09 -2.68 2.48", "Ga 2.70 -1.66 1.12", "Ga 2.62 -1.60 -1.34", "Ga -3.01 1.62 1.47", "Se 2.66 0.56 -2.55", "Se -1.19 0.67 -2.37", "Ga 0.65 -4.72 1.21", "Ga 4.43 1.77 1.02", "Ga -1.12 4.91 1.42", "Ga -4.91 -1.61 1.39", "Ga 2.48 4.96 1.34", "Ga -3.14 -4.73 1.34"]}], "lowest_neutral_shapes_of_the_search": [{"method": "r²SCAN+rVV10, roughly, in the small cell", "above_the_lowest_eV": 0.0, "net_spin_μB": 1, "structure": "One C lies 0.29 Å inwards and 0.62 Å sideways from a site of Ga, with 2 Se at 1.94 Å and 1 Ga at 1.98 Å. From it, that site's other neighbours are 1 Se at 3.18 Å. Around a taken site of Ga, Se–Se has closed from 3.75 to 3.12 Å and Ga–Se has closed from 4.19 to 3.50 Å (×2)."}, {"method": "r²SCAN+rVV10, roughly, in the small cell", "above_the_lowest_eV": 0.47, "net_spin_μB": 1, "structure": "One Ga lies 1.22 Å inwards and 0.63 Å sideways from a site of Ga, with 1 C at 1.93 Å and 4 Se at 2.63 Å. From it, that site's other neighbours are 1 Se at 3.28 Å. One C lies 1.22 Å inwards and 1.30 Å sideways from a site of Ga, with 2 Se at 1.91 Å and 1 Ga at 1.93 Å. A site of Ga is empty, and around it Se–Se is 3.38 and 3.69 (×2) Å, against 3.75 Å in the perfect sheet. Those two sites are 2.44 Å apart, one above the other."}], "run_times": ["r²SCAN+rVV10 single point in our DFT code (48 atoms): 17 s on 4 vCPUs (AMD EPYC).", "r²SCAN+rVV10 rough relaxations of the search, up to eight in turn, in our DFT code, 17 runs (48 atoms): 90 to 2,185 s each on 4 vCPUs (AMD EPYC 9755).", "relaxations with a learned potential, and not DFT (48 atoms): 4 s on one shared H100.", "r²SCAN+rVV10 single point in our DFT code, 6 runs (144 atoms): 64 to 372 s each on 16 vCPUs (AMD EPYC, AMD EPYC 9755, Intel Xeon Platinum 8375C).", "r²SCAN+rVV10 relaxation in our DFT code, 7 runs (144 atoms): 152 to 676 s each on 16 vCPUs (AMD EPYC 9755, Intel Xeon 6975P-C).", "HSE06 single point in our DFT code (144 atoms): 14 s on one H200.", "HSE06 relaxation in our DFT code, 10 runs (144 atoms): 14 to 34 s each on one H100.", "HSE06 search for a lower electronic state in our DFT code, 5 runs (144 atoms): 47 to 60 s each on one H100.", "r²SCAN+rVV10 search for a lower electronic state in our DFT code, 5 runs (144 atoms): 473 to 835 s each on 16 vCPUs (AMD EPYC 9755, Intel Xeon Platinum 8259CL).", "screened hybrid single point in our DFT code (144 atoms): 48 s on one H200.", "screened hybrid single point with a search for a lower electronic state in our DFT code, 4 runs (144 atoms): 65 to 150 s each on one H100.", "rev-vdW-DF2 single point in our DFT code (144 atoms): 47 s on 16 vCPUs (AMD EPYC).", "rev-vdW-DF2 relaxation with a search for a lower electronic state in our DFT code, 4 runs (144 atoms): 158 to 581 s each on 16 vCPUs (AMD EPYC 9755, Intel Xeon 6975P-C).", "r²SCAN+rVV10 spin–orbit single point in our DFT code (144 atoms): 16 s on one H200.", "r²SCAN+rVV10 spin–orbit single point with a search for a lower electronic state in our DFT code, 4 runs (144 atoms): 22 to 49 s each on one H100."]}